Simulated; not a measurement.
{"formula": "AgScV2O7", "space_group": "C2", "property": "lattice thermal conductivity", "of": {"temperature_K": 300}, "method": {"name": "the phonons' Boltzmann equation with three-phonon, four-phonon and isotope scattering, and wave-like tunnelling between branches, on forces from r²SCAN", "program": "The DFT code, phono3py 4.13 and FourPhonon 1.3, with our own scripts for the force constants", "known_error": "In our test of r²SCAN near 300 K on 7 crystals with such strongly damped phonons, it was typically a factor of 1.4 from the measured value, and mostly too low."}, "notes": ["The crystal is taken as perfectly ordered, and any mixing of its elements on one kind of site, as in a solid solution, would usually lower the conductivity, and greatly if their masses differ widely.", "The conductivity is a mean over directions, for the perfect lattice as it is at 0 K, whether or not that survives to this temperature.", "The force constants were fitted to the forces in 142 randomly displaced supercells, with Born charges found by perturbation theory with r²SCAN.", "The strongest bonds set the cubic forces' share, which says little of a loosely held atom.", "The carriers' medians are weighted by the heat that each mode carries, and that of the free path needn't be the product of the other two. These medians follow whichever modes still carry the heat, so more scattering can raise them.", "Branches are counted from the lowest at each wavevector.", "The phonons' mesh has 770 wavevectors, and a listed mode's share of the heat is that of all its equivalent wavevectors together. The modes nearest Γ also stand for the longer waves that the mesh misses, so their shares, and those of the lowest frequencies, depend on the mesh. The four-phonon rates are sampled at random, so the lifetime and share of a mode that is scattered mostly that way can be far off.", "Tunnelling between branches is in the conductivity, and is left out of the shares of the heat and of the medians.", "Wavevectors q are in the reciprocal axes of the conventional cell. After ≡ comes the shortest equivalent one.", "The remaining notes are on the crystal's structure and ground state.", "r²SCAN puts Cu's and Ag's filled d levels too high, so such a compound's gap is typically 0.8 to 1.5 eV too narrow, and can close."], "caution": "Some of these results are doubtful; see the notes after them.", "values": {"conductivity_W_per_m_K": 1.4, "conductivity_by_axis_W_per_m_K": {"a": 1.4, "b": 1.1, "c": 1.7}, "principal_conductivities_W_per_m_K": [1.1, 1.4, 1.8], "isotopically_pure_conductivity_W_per_m_K": 1.4, "conductivity_in_100_nm_grains_W_per_m_K": 1.3, "conductivity_by_axis_within_one_100_nm_grain_W_per_m_K": {"a": 1.4, "b": 1.0, "c": 1.6}, "frequency_below_which_heat_is_carried_in_100_nm_grains_cm-1": {"50%": 104, "90%": 342}, "percent_of_heat_by_the_lowest_three_branches_in_100_nm_grains": 36, "lattice_thermal_diffusivity_mm2_per_s": 0.63, "isochoric_heat_capacity_MJ_per_m3_K": 2.28, "heat_carriers": {"median_free_path_nm": 1.8, "median_speed_km_per_s": 2.0, "median_lifetime_ps": 0.94, "percent_of_heat_capacity_that_carries_half_the_heat": 4.4}, "frequency_below_which_heat_is_carried_cm-1": {"50%": 90, "90%": 335}, "percent_of_heat_by_frequency_cm-1": {"0 to 50": 30, "50 to 100": 23, "100 to 150": 12, "150 to 200": 8, "200 to 250": 8, "250 to 300": 6, "300 to 350": 5, "350 to 400": 3, "400 to 450": 2, "over 450": 4}, "percent_of_heat_by_branch": {"1": 8, "2": 19, "3": 13, "4": 10, "5": 3, "6": 4, "7 to 33": 43}, "modes_that_carry_the_most_heat": [{"branch": 1, "at": "q = (0, 0, 1/11)", "equivalent_wavevectors": 2, "frequency_cm-1": 18, "speed_km_per_s": 3.5, "lifetime_ps": 20, "percent_of_heat": 2.8}, {"branch": 1, "at": "q = (1/7, 0, 0)", "equivalent_wavevectors": 2, "frequency_cm-1": 19, "speed_km_per_s": 3.0, "lifetime_ps": 20, "percent_of_heat": 2.4}, {"branch": 2, "at": "q = (1/7, 0, −1/11)", "equivalent_wavevectors": 2, "frequency_cm-1": 21, "speed_km_per_s": 2.8, "lifetime_ps": 23, "percent_of_heat": 2.3}, {"branch": 4, "at": "q = (0, 1/5, 0)", "equivalent_wavevectors": 2, "frequency_cm-1": 37, "speed_km_per_s": 4.1, "lifetime_ps": 5.0, "percent_of_heat": 1.4}, {"branch": 3, "at": "q = (1/7, 0, −2/11)", "equivalent_wavevectors": 2, "frequency_cm-1": 40, "speed_km_per_s": 3.4, "lifetime_ps": 10, "percent_of_heat": 1.1}, {"branch": 2, "at": "q = (0, 1/5, 2/11)", "equivalent_wavevectors": 4, "frequency_cm-1": 38, "speed_km_per_s": 2.9, "lifetime_ps": 7.1, "percent_of_heat": 1.1}, {"branch": 2, "at": "q = (0, 0, 1/11)", "equivalent_wavevectors": 2, "frequency_cm-1": 23, "speed_km_per_s": 2.8, "lifetime_ps": 11, "percent_of_heat": 1.1}, {"branch": 4, "at": "q = (1/7, 0, 0)", "equivalent_wavevectors": 2, "frequency_cm-1": 45, "speed_km_per_s": 5.6, "lifetime_ps": 2.5, "percent_of_heat": 1.0}], "heat_capacity_weighted_anharmonic_linewidth_percent_of_frequency": 6.1, "cubic_forces_at_classical_thermal_displacements_percent_of_harmonic": 16, "four_phonon_percent_of_heat_carrying_phonons_scattering": 23, "tunnelling_percent_of_conductivity": 33}, "structure": {"cell": {"a": 7.296, "b": 8.554, "c": 4.951, "beta": 103.48}, "sites": [["Ag", "2a", 0, 0, 0], ["Sc", "2a", 0, 0.6077, 0], ["V", "4c", 0.2082, 0.2661, 0.4141], ["O", "2b", 0, 0.1931, 0.5], ["O", "4c", 0.1252, 0.7846, 0.2859], ["O", "4c", 0.1613, 0.4393, 0.2528], ["O", "4c", 0.2239, 0.635, 0.8028]], "relaxed_in": "r²SCAN", "starting_structure": "a calculated one from the Open Quantum Materials Database"}, "ground_state": {"method": "r²SCAN", "program": "dft", "energy_above_hull_meV_per_atom": 0, "magnetic_order": "none"}, "notes_on_the_results": {"notes": ["The direction of the lowest principal value lies along b.", "The conductivity would be 24% higher without four-phonon scattering, and unchanged in the relaxation-time approximation.", "Our own correction for the longest sound waves, which phono3py's mesh samples poorly, gives 5% of the conductivity.", "The grains' walls are taken to scatter every phonon. The conductivity in grains includes 0.47 W/(m K) of tunnelling, which was calculated again with the walls' scattering added to the modes' widths. The values by axis within one grain include tunnelling.", "Tunnelling isn't calculated again for the mean values without four-phonon scattering and with one isotope of each element, but is held at 0.47 W/(m K).", "By the fitted force constants, the lowest optical mode at Γ is 30 cm⁻¹, with 70% of its kinetic energy on Ag, 14% on O and 12% on V; and the lowest mode of the waves that double the cell, at the zone-boundary point q = (1, 0, 0) ≡ (0, 1, 0), is 24 cm⁻¹, with 95% of its kinetic energy on Ag. Under 40 cm⁻¹ the fit can be off by tens of cm⁻¹, and can hide a weak instability. A mode can be low because its atoms are heavy, so these shares needn't show which atom is held most loosely.", "At 300 K its phonons are strongly damped. Heat then also shifts their frequencies, which is left out, and can change the value by a third or more.", "A separate calculation of its harmonic spectrum, by frozen waves, found no imaginary mode at its own wavevectors."]}, "run_times": {"this_property": ["Drawing of randomly displaced supercells: 2 s on 4 vCPUs (AMD EPYC).", "r²SCAN single point, 114 runs: from 11 s (44 atoms, 4 k-points) to 34 s (44 atoms, 9 k-points) on 4 vCPUs (AMD EPYC), summing to 40 min.", "r²SCAN single point, 32 runs: from 9 s (55 atoms, 2×2×2 k-mesh) to 15 s (55 atoms, 9 k-points) on 16 vCPUs, summing to 6.0 min.", "r²SCAN DFPT permittivity and Born charges with their ground state (11 atoms, 120 k-points, further k-points of its own for the field's response): 12 s on 16 vCPUs (AMD EPYC).", "phono3py and FourPhonon, phonon Boltzmann transport with three-phonon scattering and randomly sampled four-phonon processes, after a fit of force constants to given forces (11 atoms, 770 three-phonon q-points): 7.3 min on 16 vCPUs (AMD EPYC).", "Together these used 6.2 vCPU-hours."]}}